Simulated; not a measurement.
{"formula": "MgNiVO(PO4)2", "space_group": "Pnma", "property": "relaxed structure and formation energy", "method": {"name": "r²SCAN+U (U = 2.4 eV on Ni and 1 eV on V)", "program": "dft", "known_error": "On oxides and halides with a U in our tests, it missed measured formation enthalpies by 0.03 eV per atom and volumes by 1% on average. Its competing phases and elements may have used any of our builds. Put on one zero, their energies agreed within 0.13 meV per atom in nine of ten, but about one magnetic run in fifty ended in another state."}, "notes": ["The hull is built from a list of measured and predicted phases of these elements, in the same method. Most of those were relaxed by a learned potential and then loosely by DFT, which in a few left the potential's cell as it was.", "The energies of the metals with a U, and of O₂, F₂ and Cl₂, each have a shift that is fitted to measured formation enthalpies.", "A label such as P1 counts that element's sites, in the structure's order.", "The formation energy is relative to hcp Mg, Ni's fitted energy, V's fitted energy, black P (measured enthalpies usually start from red P or else from white P, which lies higher) and O₂'s fitted energy.", "Its gap is called direct or indirect in the zone of the magnetic cell, which is twice as large as the crystal's primitive cell and folds its bands.", "In our tests on oxides, the gap in r²SCAN with a U missed measured ones by 0.5 eV on average, and was about as often too wide as too narrow.", "r²SCAN+U can choose the wrong magnetic order, or give one to a crystal that really has none."], "caution": "Some of these results are doubtful; see the notes after them.", "values": {"formation_energy_eV_per_atom": -2.461, "energy_above_hull_meV_per_atom": 31, "band_gap_eV": 1.86, "gap_is_direct": false, "least_direct_gap_eV": 1.98, "density_g_per_cm3": 3.56, "volume_Å3_per_atom": 11.31, "magnetic_order": "antiferromagnetic", "kind_of_order_is_decided_in_this_method": true, "net_moment_μB_per_formula_unit": 0.0, "dimensions_of_bonding": 3, "is_polar": false, "nearest_neighbours_Å": {"P–O": 1.51, "V–O": 1.69, "Ni–O": 2.0, "Mg–O": 2.03}, "neighbours": {"Mg": "7 O (5 at 2.03 to 2.27 and 2 at 2.77 to 2.91 Å) [2 more O at 3.27 Å]", "Ni": "6 O (2 at 2.00, 2 at 2.07 and 2 at 2.08 Å) [NiO₆ octahedron, angles 79 to 101°]", "V": "6 O at 1.69 to 2.08 Å [VO₆ octahedron, uneven bonds, angles 72 to 103°]", "P1 and P2": "4 O at 1.51 to 1.56 Å", "O1": "1 P at 1.51 Å and 1 V at 1.89 Å (P–O–V 175°)", "O2": "1 V at 1.69 Å and 2 Ni at 2.07 Å", "O3": "1 P at 1.55 Å, 1 V at 2.03 Å (P–O–V 94°) and 1 Mg at 2.91 Å", "O4 and O7": "1 P at 1.54 to 1.56 Å, 1 Mg at 2.03 to 2.27 Å and 1 V at 1.97 to 2.08 Å", "O5": "1 P at 1.52 Å and 2 Ni at 2.00 Å", "O6": "1 P at 1.54 Å, 1 Ni at 2.08 Å and 1 Mg at 2.18 Å"}, "shortest_distances_of_other_pairs_Å": {"Mg–P": 2.94, "Ni–Ni": 3.11, "Ni–V": 3.42, "Mg–V": 3.43, "Mg–Ni": 3.51}, "lowest_mixture_of_other_formulas": [{"formula": "Ni(VO)2(PO4)2", "space_group": "P2_1/c", "share_of_atoms": 0.536, "formation_energy_eV_per_atom": -2.372, "structure_is_from": "the Materials Project"}, {"formula": "Mg3(PO4)2", "space_group": "P2_1/c", "share_of_atoms": 0.309, "formation_energy_eV_per_atom": -2.946, "structure_is_from": "the Materials Project"}, {"formula": "Ni3(PO4)2", "space_group": "P2_1/c", "share_of_atoms": 0.155, "formation_energy_eV_per_atom": -1.996, "structure_is_from": "the Materials Project"}], "energy_above_that_mixture_meV_per_atom": 31}, "structure": {"cell": {"a": 13.918, "b": 6.219, "c": 7.32}, "sites": [["Mg", "4c", 0.2226, 0.25, 0.0741], ["Ni", "4a", 0, 0, 0], ["V", "4c", 0.1184, 0.25, 0.6495], ["P", "4c", 0.3076, 0.25, 0.6227], ["P", "4c", 0.4304, 0.25, 0.1446], ["O", "4c", 0.0102, 0.25, 0.4942], ["O", "4c", 0.0608, 0.25, 0.8533], ["O", "4c", 0.2301, 0.25, 0.4711], ["O", "4c", 0.2452, 0.25, 0.7997], ["O", "4c", 0.4736, 0.25, 0.3358], ["O", "8d", 0.1355, 0.5378, 0.1141], ["O", "8d", 0.1402, 0.5613, 0.6217]], "relaxed_in": "r²SCAN+U (U = 2.4 eV on Ni and 1 eV on V)", "before_relaxation": {"source": "a calculated one from the Materials Project", "space_group": "Pnma", "cell": {"a": 14.169, "b": 6.292, "c": 7.307}, "sites": [["Mg", "4c", 0.2242, 0.25, 0.1106], ["Ni", "4a", 0, 0, 0], ["V", "4c", 0.118, 0.25, 0.6534], ["P", "4c", 0.3048, 0.25, 0.6166], ["P", "4c", 0.432, 0.25, 0.1454], ["O", "4c", 0.0091, 0.25, 0.4971], ["O", "4c", 0.0563, 0.25, 0.8553], ["O", "4c", 0.2288, 0.25, 0.4583], ["O", "4c", 0.2428, 0.25, 0.7956], ["O", "4c", 0.4787, 0.25, 0.3329], ["O", "8d", 0.1389, 0.5392, 0.109], ["O", "8d", 0.1388, 0.5627, 0.6261]]}}, "notes_on_the_results": {"notes": ["DFT reaches this structure both by itself and after a learned potential has taken the relaxation's first steps. No distortion of lower symmetry was looked for, except any that an order of spins or orbitals brings, so the crystal may be unstable against one.", "Through its 7 O, Mg shares edges with 2 Ni, 1 V and 1 P, and corners with 3 V and 4 P. Through its 6 O, Ni shares edges with 2 Mg and 2 Ni, and corners with 2 V and 4 P. Through its 6 O, V shares edges with 1 Mg and 1 P, and corners with 3 Mg, 2 Ni and 3 P. Through its 4 O, P1 shares an edge with 1 V, and corners with 4 Mg and 2 Ni. Through its 4 O, P2 shares an edge with 1 Mg, and corners with 2 Ni and 3 V.", "No other structure of this formula was found to lie lower.", "Occupations of the d shells' natural orbitals, out of 1 for each spin, with U = 2.4 eV on Ni and 1 eV on V: Ni, majority 1.00 × 3, 0.99, 0.98 and minority 1.00 × 2, 0.99, 0.13, 0.12; V, majority 0.99, 0.36, 0.27, 0.26, 0.24 and minority 0.31, 0.24, 0.20, 0.16, 0.10.", "The electrons with a U may settle in several states, and this is the lowest that a search found in this cell."]}, "run_times": {"relaxation_and_ground_state": ["The learned potential PET-OMat, first guess at the structure, which DFT may not use (56 atoms): 17 s on 4 vCPUs (AMD EPYC).", "r²SCAN+U single point, 42 runs (spin-polarised): from 13 s (56 atoms, 24 k-points, light settings) to 91 s (112 atoms, 32 k-points) on 16 vCPUs, summing to 20 min.", "r²SCAN+U single point (56 atoms, 18 k-points, light settings): 42 s on 4 vCPUs (Intel Xeon).", "r²SCAN+U search for the lowest filling of the orbitals, 2 runs (56 atoms, 4 k-points, spin-polarised, light settings): 4.0 to 7.4 min each on 4 vCPUs.", "r²SCAN+U search for the lowest filling of the orbitals (112 atoms, 4 k-points, spin-polarised, light settings): 66 s on 16 vCPUs (AMD EPYC).", "r²SCAN+U relaxation, 2 runs (56 atoms, spin-polarised, 7 steps): 29 s (12 k-points) and 47 s (18 k-points) on 16 vCPUs (AMD EPYC).", "r²SCAN+U single point with band energies, 3 runs (112 atoms, 32 k-points, spin-polarised): from 3.0 min (bands at 7 k-points) to 6.1 min (bands at 24 k-points) on 16 vCPUs, summing to 14 min.", "Together these used 10 vCPU-hours."]}}